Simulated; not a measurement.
{"formula": "Mg2AsN3", "space_group": "Cmc2_1", "property": "point defect", "of": {"defect": "As vacancy"}, "method": {"name": "HSE06 supercell at one k-point, with the atoms held where r²SCAN left them after a search in PBEsol, and corrected for its size", "program": "VASP 6.6.1, with our DFT code for the band gap and the permittivities, and pydefect 0.10.1 for the correction"}, "notes": ["Charges from +3 to −5 were calculated, in a supercell of 72 atoms whose images lie 9.9 Å apart. There, at one mean-value k-point, away from Γ, VASP relaxed 71 defect structures with PBEsol, and then, with r²SCAN, the best at each charge that the defect held. A relaxation stops, often at its first step in the second functional, once it is predicted to gain under 4 meV more in the first or 8 meV in the second, and that gain is counted. One that runs out of steps may have up to 50 meV left. The size correction (after Kumagai and Oba) uses a static permittivity of 7.6 to 10.5 by axis.", "At a charge of −3 or above, the vacancy's holes can bond the anions around it in many ways. So further starting structures brought those anions together, or moved one towards the empty site. The most promising new structures, if any, were also relaxed in r²SCAN, and count where it finds them clearly lower. A still lower one isn't ruled out.", "The remaining notes are on the crystal's structure and ground state.", "The gap in r²SCAN is typically 20 to 30% too narrow, by our tests."], "caution": "Some of these results are doubtful; see the notes after them.", "structure": {"cell": {"a": 9.93, "b": 5.745, "c": 5.036}, "sites": [["Mg", "8b", 0.1661, 0.163, 0], ["As", "4a", 0, 0.3334, 0.5005], ["N", "4a", 0, 0.3675, 0.8674], ["N", "8b", 0.1494, 0.1884, 0.4138]], "relaxed_in": "r²SCAN", "starting_structure": "a calculated one, made by putting other elements into a structure from the Materials Project or the Crystallography Open Database and relaxing it with the learned potential PET-OMat"}, "values": {"host_band_gap_eV": 4.1, "stable_charges": null, "transition_levels": [{"charges": "+3/+1", "above_valence_band_eV": 0.76, "below_conduction_band_eV": 3.34}, {"charges": "+1/-1", "above_valence_band_eV": 2.27, "below_conduction_band_eV": 1.83}, {"charges": "-1/-2", "above_valence_band_eV": null, "below_conduction_band_eV": null}]}, "ground_state": {"method": "r²SCAN", "program": "our DFT code", "energy_above_hull_meV_per_atom": 0, "magnetic_order": "none"}, "notes_on_the_results": {"notes": ["VASP then ran HSE06 on seven of the defect's structures and on the perfect cell, with the atoms held. Those are the states that were stable in r²SCAN or might become so, and the hybrid hasn't tested any other charge. The valence-band top is the perfect cell's highest level, moved by r²SCAN's step from its k-point to the true top, and the gap of 4.1 eV is HSE06's by our DFT code.", "A hybrid can put a charge's structures and spins in another order than r²SCAN does, and tends to favour bonds between anions. So any other one that r²SCAN had relaxed was to be repeated too, if by r²SCAN's differences of energy it would come within 0.2 eV of being stable in HSE06, within 0.5 eV at a charge that HSE06 hadn't yet run, or within 0.8 eV where it has more such bonds than r²SCAN's choice. That added one run, at a charge of 0, but that changes none of the stable states.", "The level (+3/+1) lies 0.76 eV above the valence-band top and 3.34 eV below the conduction-band bottom. It takes more than one electron at once (negative U), and there the charge +2 lies 0.12 eV higher. (+1/−1) lies 2.27 eV above the valence-band top and 1.83 eV below the conduction-band bottom. It takes more than one electron at once, but there the charge 0 lies 0.00 eV higher, so near that a negative U isn't shown.", "At a charge of −2, with one unpaired electron and 63% of the atoms' spin on one N, one N atom nearby moves 1.8 Å, into the empty site, and then has 2 N at 1.42 Å. At a charge of −1, one N atom nearby moves 1.9 Å, into the empty site, and then has 2 N at 1.34 Å. At a charge of +1, one N atom nearby moves 2.4 Å, into the empty site, and then has 3 N at 1.33 to 1.44 Å. At a charge of +3, one N atom nearby moves 2.3 Å, into the empty site, and then has 3 N at 1.31 to 1.40 Å.", "At a charge of +3, HSE06 leaves a force of 1.0 eV/Å, net of any in the perfect cell, on an atom, so that state might gain up to some tenths of an eV by relaxing.", "At a charge of +1 and +3 it has in effect become N on As's site beside a vacancy of N. No barrier to that change was calculated, so a plain vacancy may persist, with other levels. Only the nearest neighbours are listed, so longer bonds may be left out.", "The study in r²SCAN has these doubts, which the hybrid hasn't tested. With the Fermi level at the conduction-band bottom, Mg on As's site and a distant vacancy of Mg together cost 4.3 eV less, so there this vacancy may turn into such a pair.", "HSE06 often makes so wide a gap too narrow, by a few tenths of an eV or, in the widest, by over 2 eV, so levels may lie further from one edge or both than is given, and one just inside the true gap may be missed.", "Separate calculations, on this crystal or similar ones, suggest that, at a charge of −3, −4 or −5, the vacancy may have a lower structure than this search found, in which an atom of another element has left its own site for the empty one. So the values that this is estimated to change most aren't given, and others may be off by some tenths of an eV. The other values and notes are for the structures that were found, which may persist behind a barrier that wasn't calculated."], "on_the_method": {"known_error": "This sort of defect wasn't checked systematically, but donors' levels deeper than 0.1 eV were 0.3 eV from measured ones on average, and anion vacancies' 0.5 eV."}}, "run_times": {"this_property": ["Our DFT code, r²SCAN single point (12 atoms, 72 k-points): 6 s on 4 vCPUs (Intel Xeon 6975P-C).", "Our DFT code, HSE06 single point with band energies (12 atoms, 36 k-points, bands at 3 k-points): 38 s on 16 vCPUs (Intel Xeon).", "Our DFT code, r²SCAN single point with band energies (12 atoms, 126 k-points, bands at 4 k-points): 8 s on 4 vCPUs (AMD EPYC 9R14).", "Our DFT code, r²SCAN DFPT Γ-point phonons, permittivity and Born charges with their ground state (12 atoms, 72 k-points, further k-points of its own for the field's response): 28 s on 16 vCPUs (AMD EPYC).", "pydefect, finite-size charge corrections, 83 runs: 1 to 3 s each on 4 vCPUs, summing to 2.8 min.", "Its runs, timed or not, include those on the perfect crystal, and the semilocal search for the defect's structures."]}}